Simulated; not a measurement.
{"title": "Diffusion of Li through CuAl₂, by Al vacancies", "series": ["Guests in CuAl₂, on the Al site", "Li in intermetallic compounds, on a host atom's site"], "method": "Plane-wave PAW DFT in our DFT code, in a neutral periodic cell of the ideal crystal, of fixed size, at 0 K, with no zero-point energy or spin–orbit coupling. The learned potential PET-MAD-S 1.6 proposed starting structures, and gives none of the values. r²SCAN relaxed them with quicker settings: a 2×2×2 k-mesh, a smearing of 0.2 eV, coarser grids, larger cores for a host's late metals, and plane waves that fade out around 390 eV. r²SCAN's energies are single points at those structures, on a 6×6×5 mesh (interpolated from a coarser one) with that cutoff at 450 eV and a search for lower electronic and magnetic states, and are extrapolated from a smearing of 0.1 eV to none. PBEsol, RPBE and optB86b-vdW gave single points on the coarse mesh, with spin only where r²SCAN has moments and with those structures stretched to each one's own lattice, and take r²SCAN's correction for the mesh.", "search": "The potential found 22 forms and tried 76 paths between them. r²SCAN then made 16 relaxations, screened the saddles that could matter by single points, and made 15 climbing-image elastic bands, from bent starts. No saddle's vibrations were calculated. The search allows one vacancy, within 5.9 Å of the guest, and at most one host atom on a wrong site, so it leaves out clusters of vacancies. This is diffusion through the perfect lattice, while in a real film grain boundaries are often much faster.", "definitions": "The migration barrier is the highest saddle of the lowest path found on which the guest can travel without end, over the defect's lowest form. The pair has to travel as a whole, so the vacancy must also get round the guest, or leave it and come back. A binding energy is positive where the two attract. The activation energies are the highest saddle over the lone guest on its site, with and without the cost of making the vacancy, and hold at low temperature while few guests are paired. But where a vacancy costs less than the binding energy, most guests on these sites are paired in equilibrium, so the one with equilibrium vacancies counts from the pair, and equals the migration barrier. Clusters aren't allowed for. A guest that prefers another sort of site has to pay that difference too. A removed host atom goes to a reservoir at either of two limits. Each is where the host meets that pure element (face-centred cubic Cu; face-centred cubic Al) or, if that comes first, where the other element's vacancies cost nothing. Each method has its own limits, which are named as in r²SCAN. These are outer bounds, which ignore antisites, the host's other compounds and any that the guest would form. A relaxation volume is by how much the defect would swell the crystal at a fixed shape (which the bulk modulus also assumes), and directions are on the conventional cell's three axes.", "known_errors": "Against measurements, the main method's activation energies with equilibrium vacancies, taken at a pure element's chemical potential or midway between the two and not at these records' narrower limits, were 51% off on average (2.25 eV, and at worst 101% too high, for Mo in MoSi₂) for 10 cases in TiC, ZrC, NbC, NiAl, MoSi₂, TiSi₂, CoSi₂ and TiN, and 9 were too high. That misses our mark for the values. The other functionals erred alike. The cell's size and the search's limits explain a part. The rest, which wasn't tested, is probably that real samples are off stoichiometry, and diffuse by clusters of defects or along boundaries. So diffusion in a real film may be many decades faster. The barrier wasn't checked apart from the other terms. In tests, a final mesh 1.6 times as dense moved 9 barriers by 0.01 eV on average (0.4% of their size, and 0.03 eV at most), and 21 vacancies' formation energies by 0.03 eV on average (1.4% of their size, and 0.13 eV at most). Cells of twice the size moved 14 barriers by 0.09 eV on average (3.0% of their size, and 0.39 eV at most), and 12 vacancies' formation energies by 0.07 eV on average (2.3% of their size, and 0.29 eV at most). VASP in our DFT code's place moved 7 barriers by 0.01 eV on average (0.3% of their size, and 0.02 eV at most), and 4 vacancies' formation energies by 0.01 eV on average (0.3% of their size, and 0.02 eV at most). The search can miss a lower path or form. Of 53 routes that a test searched again, twice as hard and with other potentials, 4 ended with a saddle or a resting form over 0.1 eV lower, and 2 with one that much higher, by up to 23% of the barrier. Binding energies are less sure in proportion. The denser mesh moved 7 of them by 0.03 eV on average (9% of their size, and 0.06 eV at most), and the larger cells moved 10 by 0.04 eV (10%, and 0.14 eV at most).", "doubts": ["Some of these results are doubtful; see the notes after them."], "host": {"name": "CuAl₂", "structure": "the θ phase", "space_group": "I4/mcm (140)", "r²SCAN lattice constants, Å": [6.001, 6.001, 4.801], "r²SCAN bulk modulus, GPa": 114, "supercell": "96 sites, at least 12 Å from their images", "formation energy, eV per atom": {"r²SCAN": -0.16, "PBEsol": -0.17, "RPBE": -0.15, "optB86b-vdW": -0.16}, "r²SCAN mean Bader charges, e": {"Cu": -2.1, "Al": 1.06}, "r²SCAN chemical potentials, in eV from the pure elements'": {"Cu-rich": {"Cu": 0.0, "Al": -0.24}, "Al-rich": {"Cu": -0.48, "Al": 0.0}}}, "values": {"migration barrier, eV": {"r²SCAN": 0.96, "PBEsol": 0.99, "RPBE": 1.0, "optB86b-vdW": 0.96}, "vacancy's formation energy, eV": {"against pure Al": {"r²SCAN": 1.33, "PBEsol": 1.5, "RPBE": 1.3, "optB86b-vdW": 1.4}, "Cu-rich": {"r²SCAN": 1.09, "PBEsol": 1.24, "RPBE": 1.07, "optB86b-vdW": 1.16}, "Al-rich": {"r²SCAN": 1.33, "PBEsol": 1.5, "RPBE": 1.3, "optB86b-vdW": 1.4}}, "activation energy with equilibrium vacancies, eV": {"Cu-rich": {"r²SCAN": 1.55, "PBEsol": 1.7, "RPBE": 1.52, "optB86b-vdW": 1.58}, "Al-rich": {"r²SCAN": 1.79, "PBEsol": 1.96, "RPBE": 1.75, "optB86b-vdW": 1.82}}, "binding energy of the lowest pair, eV": {"r²SCAN": 0.5, "PBEsol": 0.52, "RPBE": 0.55, "optB86b-vdW": 0.53}, "activation energy at a fixed concentration of vacancies, eV": {"r²SCAN": 0.47, "PBEsol": 0.46, "RPBE": 0.45, "optB86b-vdW": 0.43}, "r²SCAN binding energy of a pair 5.51 Å apart, partly with the quicker settings, eV": 0.07, "the path's highest hop that moves the guest": {"in which": "the guest moves 2.45 Å", "its top over the lowest pair, eV": {"r²SCAN": 0.61, "PBEsol": 0.64, "RPBE": 0.64, "optB86b-vdW": 0.63}}, "directions": "That barrier is for travel along [0 0 1] or any equivalent. A vacancy that goes further than 5.9 Å from the guest wasn't tried, and might open more directions at that barrier.", "migration barrier within the (1 1 0) plane or any equivalent (an upper bound), eV": {"r²SCAN": 1.01, "PBEsol": 1.0, "RPBE": 1.0, "optB86b-vdW": 0.97}, "migration barrier in all three dimensions (an upper bound), eV": {"r²SCAN": 1.51, "PBEsol": 1.51, "RPBE": 1.39, "optB86b-vdW": 1.38}, "agreement": "r²SCAN, PBEsol, RPBE and optB86b-vdW put the migration barrier from 0.96 to 1.00 eV, a spread of 4% of r²SCAN's value."}, "rates": {"about": "Each is log₁₀ of a rate in s⁻¹, as ν exp(−E/kT) with that functional's energy. ν is 3.8 THz, the frequency in a sine-shaped well of the limiting hop's r²SCAN height, length and mass. That leaves out the entropy and the number of equivalent hops, which can add two or more decades, and an error of 0.1 eV is 0.75 decades at 400 °C.", "one pair's passages over the highest saddle": {"100 °C": {"r²SCAN": -0.4, "PBEsol": -0.7, "RPBE": -0.9, "optB86b-vdW": -0.4}, "400 °C": {"r²SCAN": 5.4, "PBEsol": 5.2, "RPBE": 5.1, "optB86b-vdW": 5.4}, "800 °C": {"r²SCAN": 8.1, "PBEsol": 7.9, "RPBE": 7.9, "optB86b-vdW": 8.1}}}, "the lowest form, in r²SCAN": {"form": "The guest is on a site of Al, 0.58 Å from its centre. Empty site: Al (2.1 Å from the guest).", "guest's nearest atoms' distances, Å": {"Cu": [2.79, 2.79, 2.79, 2.79], "Al": [2.89, 2.89, 2.89, 2.89, 3.01, 3.01, 3.11, 3.12]}, "guest's Bader charge, e": 0.87, "guest's Bader volume, Å³": 3.8, "guest's moment, μB": 0.0, "relaxation volume, Å³": -4.3, "atoms around the guest (x y z from it, Å)": "Cu 2.45 0.57 1.20; Cu -0.57 -2.45 -1.20; Cu 2.45 0.57 -1.20; Cu -0.57 -2.45 1.20; Al -1.50 -0.40 -2.44; Al 0.41 1.50 -2.44; Al -1.50 -0.40 2.44; Al 0.40 1.50 2.44; Al 1.51 2.60 0.00; Al -2.60 -1.51 0.00; Al 1.45 -1.45 -2.34; Al 1.45 -1.45 2.35"}, "the highest saddle, in r²SCAN": {"on a hop in which": "an atom of Al moves 2.58 Å", "that atom's nearest atoms' distances, Å": {"Cu": [2.32, 2.33], "Al": [2.78, 2.78, 2.81, 2.81]}, "guest's nearest atoms' distances, Å": {"Cu": [2.6, 2.6, 2.6, 2.6], "Al": [2.84, 2.85, 2.87, 3.04, 3.04, 3.04, 3.04, 3.12, 3.12, 3.22, 3.22]}, "guest's Bader charge, e": 0.85, "guest's Bader volume, Å³": 3.4, "guest's moment, μB": 0.0, "relaxation volume, Å³": -0.3, "atoms around the guest (x y z from it, Å)": "Cu -0.92 -2.11 1.21; Cu 2.11 0.92 1.21; Cu -0.93 -2.11 -1.20; Cu 2.11 0.93 -1.20; Al -2.01 2.01 0.00; Al 1.11 -1.11 -2.38; Al 1.11 -1.11 2.41; Al 0.03 1.86 -2.41; Al -1.86 -0.03 -2.41; Al -1.86 -0.03 2.41; Al 0.03 1.86 2.41; Al -2.92 -1.10 0.00; Al 1.10 2.92 0.00; Al 1.09 -3.03 0.00; Al 3.03 -1.09 0.00"}, "path": {"about": "Energies here are r²SCAN's with the quicker settings, over form A, which is the lowest with the final ones. These hops can be repeated without end, and each round advances the guest by 2.4 Å along [0 0 1] on average.", "forms": {"A": {"energy, eV": 0.0, "form": "The guest is on a site of Al, 0.58 Å from its centre. Empty site: Al (2.1 Å from the guest)."}, "B": {"energy, eV": 0.41, "form": "The guest is on a site of Al, 0.2 Å from its centre. Empty site: Al (2.7 Å from the guest)."}, "C": {"energy, eV": 0.43, "form": "The guest is on a site of Al, 0.06 Å from its centre. Empty site: Al (4.9 Å from the guest)."}, "D": {"energy, eV": 0.42, "form": "The guest is on a site of Al, 0.03 Å from its centre. Empty site: Al (5.8 Å from the guest)."}}, "hops": [{"from": "B", "to": "C", "in which": "an atom of Al moves 2.78 Å", "top, eV": 0.95}, {"from": "C", "to": "D", "in which": "an atom of Al moves 2.58 Å", "top, eV": 0.96}, {"from": "D", "to": "C", "in which": "an atom of Al moves 2.58 Å", "top, eV": 0.96}, {"from": "C", "to": "B", "in which": "an atom of Al moves 2.78 Å", "top, eV": 0.95}, {"from": "B", "to": "B", "in which": "the guest moves 2.45 Å", "top, eV": 0.62}]}, "notes_on_the_results": {"doubts": ["A host atom's hop limits the path, and atoms can take wrong sites well under its top. Cycles with two host atoms on wrong sites weren't tried, so the barrier is an upper bound."]}, "run_times": ["r²SCAN relaxation of the perfect supercell, in our DFT code (96 atoms): 31 s on 16 vCPUs (AMD EPYC).", "r²SCAN single points at the full cutoff, on the fine mesh with a search for lower electronic states, and on the coarse mesh, in our DFT code, 3 runs (95 to 96 atoms): 381 to 479 s each on 16 vCPUs (AMD EPYC).", "single points in PBEsol, RPBE, optB86b-vdW, in our DFT code, 3 runs (95 to 96 atoms): 53 to 118 s each on 8 vCPUs (AMD EPYC).", "relaxations of a reference crystal or molecule in each functional, in our DFT code, 8 runs (1 to 6 atoms): 5 to 119 s each on 8 vCPUs (AMD EPYC, Intel Xeon).", "a search for forms and paths with the learned potential PET-MAD-S 1.6, which only proposes structures (95 atoms): 517 s on 8 vCPUs (Intel Xeon).", "a stretch of the search for the lowest path, which is many r²SCAN relaxations and elastic bands, in our DFT code (95 atoms): 141 s on one H100.", "r²SCAN single points at the full cutoff, on the fine mesh with a search for lower electronic states, and on the coarse mesh, in our DFT code, 9 runs (95 atoms): 22 to 28 s each on one H100.", "single points in PBEsol, RPBE, optB86b-vdW, in our DFT code (95 atoms): 38 s on one H100.", "a search for single sites' forms with the learned potential PET-MAD-S 1.6, which only proposes structures, 2 runs (95 to 96 atoms): 74 to 171 s each on 4 vCPUs (AMD EPYC, Intel Xeon).", "r²SCAN relaxations of one site, in our DFT code, 2 runs (95 to 96 atoms): 43 to 47 s each on 8 vCPUs (AMD EPYC)."]}